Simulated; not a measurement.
{"formula": "In", "space_group": "I4/mmm", "property": "sound speeds, the Debye temperature, and rough estimates of the thermal conductivity", "method": {"name": "Christoffel's equation for sound, starting from the crystal as relaxed in LAK", "program": "VASP 6.6.1", "in_general": "The elastic constants, from strained cells in the ground state's own method, give the speeds and the Debye temperature. Cahill's model gives the conductivity of a glass, and Slack's formula a rough one for the crystal, with no scattering calculated and the anharmonicity guessed from Poisson's ratio. In our test on 51 measured crystals, with r²SCAN's elastic constants, Slack's was typically off by a factor of 2.6, either way. The ground state's own program gives the stresses. Our own scripts fit the elastic constants to them, and apply the published formulas."}, "caution": "Some of these results are doubtful; see the notes after them.", "structure": {"cell": {"a": 3.308, "c": 5.316}, "sites": [["In", "2a", 0, 0, 0]], "relaxed_in": "LAK", "starting_structure": "a measured one from the Crystallography Open Database"}, "values": {"longitudinal_sound_speed_of_a_polycrystal_in_km/s": null, "shear_sound_speed_of_a_polycrystal_in_km/s": null, "Debye_mean_of_the_sound_speeds_in_km/s": null, "highest_sound_speed_in_any_direction_in_km/s": null, "lowest_sound_speed_in_any_direction_in_km/s": null, "acoustic_impedance_of_a_polycrystal_in_MRayl": null, "Debye_temperature_from_the_elastic_constants_in_K": null, "least_lattice_thermal_conductivity_at_300_K_by_Cahill's_model_in_W/(m_K)": null, "lattice_thermal_conductivity_at_300_K_by_Slack's_formula_in_W/(m_K)": null}, "notes_on_the_results": {"notes": ["Sound, from the elastic constants by VASP's LAK: there are no speeds to give.", "Elastic constants in GPa (atoms relaxed under strains of about 2%, x along a and y in the plane of a and b): C₁₁ = 42.3, C₁₂ = 18.8, C₁₃ = 23.1, C₃₃ = 24.9, C₄₄ = −1.5, C₆₆ = 7.6.", "The crystal is mechanically unstable, and has no moduli: the strain ε₄ lowers its energy. That strain's stiffness is so near zero that a small error could reverse this.", "The constants are rough, as the different strains' results disagree by up to 4 GPa."]}, "run_times": {"this_calculation": ["The learned potential PET-OMat, finite-difference Hessian to precondition DFT's relaxation, 4 runs (1 atom): 1 s each on 4 vCPUs (AMD EPYC), summing to 4 s.", "VASP, LAK relaxation in a fixed cell for the elastic constants (1 atom, 25×25×25 k-mesh, 1 step): 2.8 min on 32 vCPUs (AMD EPYC).", "VASP, LAK relaxation in a fixed cell for the elastic constants, 3 runs (1 atom, 25×25×25 k-mesh, 1 step): 3.3 to 7.2 min each on 16 vCPUs (AMD EPYC), summing to 14 min.", "Together these used 5.3 vCPU-hours."]}}